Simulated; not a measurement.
{"formula": "ZrS", "space_group": "P6_3/mmc", "property": "plasma frequency and Fermi velocity", "method": {"name": "r²SCAN", "program": "The DFT code and BoltzTraP2 26.3.1", "known_error": "In our tests on 28 metals, its plasma frequencies missed the measured ones by 13% in the median and were mostly too high, most of all in the magnets Fe and FeSn, at 1.7 and 2.6 times the measured."}, "notes": ["BoltzTraP2 interpolated the bands from 1400 irreducible k-points. The sums over the Fermi surface are at 300 K, without spin–orbit coupling. The plasma frequency is Drude's, unscreened. All electrons are taken to have one mean free path λ, which isn't calculated. Correlations that make electrons heavier are left out."], "values": {"plasma_frequency_eV": 3.73, "rms_fermi_velocity_1e5_m_per_s": 4.55, "resistivity_times_mean_free_path_1e-16_ohm_m2": 20.2, "lowest_plasma_frequency_eV": 3.69, "highest_plasma_frequency_eV": 3.75, "resistivity_times_mean_free_path_along_best_axis_1e-16_ohm_m2": 19.7, "resistivity_times_mean_free_path_along_worst_axis_1e-16_ohm_m2": 21.2}, "structure": {"cell": {"a": 3.403, "c": 7.069}, "sites": [["Zr", "2a", 0, 0, 0], ["S", "2c", "1/3", "2/3", 0.25]], "relaxed_in": "r²SCAN", "starting_structure": "a calculated one from the Alexandria database"}, "ground_state": {"method": "r²SCAN", "program": "dft", "energy_above_hull_meV_per_atom": 104, "magnetic_order": "none"}, "notes_on_the_results": {"notes": ["The plasma frequency is 3.75 eV in the ab plane and 3.69 along c, with a root mean square of 3.73. On their own k-mesh, these sums have 0.46 states per eV and atom at the Fermi level.", "The resistivity times λ is 19.7 × 10⁻¹⁶ Ω m² in the ab plane and 21.2 along c, with a harmonic mean of 20.2.", "The remaining notes are on the crystal's structure and ground state.", "The crystal lies 104 meV per atom above another structure of this formula, one built by analogy with a form of HfS, in space group P-6m2."]}, "run_times": {"this_property": ["r²SCAN single point with band energies, 6 runs (4 atoms, 864 k-points): from 7 s (bands at 96 k-points) to 11 s (bands at 320 k-points) on 4 vCPUs (AMD EPYC), summing to 57 s.", "r²SCAN single point with band energies (4 atoms, 864 k-points, bands at 1,400 k-points): 7 s on 16 vCPUs (AMD EPYC).", "BoltzTraP2, band interpolation and Boltzmann transport, 4 runs (4 atoms, 5 bands): from 9 s (96 irreducible k-points) to 21 s (1,400 irreducible k-points) on 4 vCPUs (Intel Xeon), summing to 51 s.", "Together these used 9.1 vCPU-minutes."]}}